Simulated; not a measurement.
{"formula": "NH6PO4", "space_group": "I-42d", "property": "electronic permittivity and Born charges", "method": {"name": "HSE06 perturbation theory, with the ions held, on the structure from r²SCAN", "program": "dft", "known_error": "In our tests of HSE06 on 19 crystals without moments, the electronic permittivity was typically 2% from the measured one, and at worst 35% too low, but no tested crystal was molecular or hydrogen-bonded."}, "notes": ["The indices and the reflectance, at normal incidence, hold well below the gap and above the vibrations, and the polarisability is by Clausius and Mossotti's relation. A single permittivity is a mean over directions, and the single index and the reflectance follow from the mean electronic permittivity. The principal indices are listed lowest first, and the birefringence is their spread.", "Tensors have x along a and y in the plane of a and b, and a Born tensor is that of the atom at its site's listed position, with a row for each direction of the field. An element's sites are numbered in the structure's order.", "The remaining notes are on the crystal's structure and ground state.", "The gap in r²SCAN is typically 20 to 30% too narrow, by our tests."], "caution": "Some of these results are doubtful; see the notes after them.", "values": {"electronic_permittivity": 2.27, "refractive_index": 1.51, "principal_refractive_indices": [1.46, 1.531, 1.531], "birefringence": 0.071, "reflectance_below_the_gap": 0.041, "electronic_polarisability_Å3_per_formula_unit": 7.37, "electronic_permittivity_tensor": [[2.34, 0, 0], [0, 2.34, 0], [0, 0, 2.13]], "born_charges_e": [{"site": "N", "mean": -0.68, "tensor": [[-0.75, 0, 0], [0, -0.75, 0], [0, 0, -0.56]]}, {"site": "H1", "mean": 1.09, "tensor": [[0.27, 0, 0], [0, 2.65, -0.27], [0, -0.69, 0.36]]}, {"site": "H2", "mean": 0.51, "tensor": [[0.84, -0.14, 0.25], [-0.11, 0.26, -0.04], [0.25, -0.04, 0.42]]}, {"site": "P", "mean": 3.31, "tensor": [[3.31, -0.43, 0], [0.43, 3.31, 0], [0, 0, 3.3]]}, {"site": "O", "mean": -1.71, "tensor": [[-2.24, -0.4, -0.45], [-0.16, -1.6, -0.42], [-0.57, -0.48, -1.29]]}]}, "measured": ["The measured refractive index is 1.48, for light polarised along c, by oil immersion, on grains (Swanson et al., NBS Circular 539, 1955).", "The measured refractive index is 1.529, for light polarised in the basal plane, by oil immersion, on grains (Swanson et al., NBS Circular 539, 1955).", "An index that is measured with visible or near-infrared light lies above its long-wavelength limit, and the more so the nearer the light is to the gap.", "Measured: refractive index 1.5246 (tetragonal, at 589 nm, anisotropic crystal).", "Measured: refractive index 1.48 (at 546 nm).", "Measured: refractive index 1.52 (tetragonal, 298 K).", "Measured: size of the birefringence 0.045 (single crystal).", "Measured: size of the birefringence 0.0454 (single crystal, at 589 nm, negative uniaxial)."], "structure": {"cell": {"a": 7.371, "c": 7.633}, "sites": [["N", "4a", 0, 0, 0], ["H", "8d", 0.3551, 0.25, 0.125], ["H", "16e", -0.1136, 0.5185, 0.1736], ["P", "4b", 0, 0, 0.5], ["O", "16e", 0.0881, 0.6493, 0.8632]], "relaxed_in": "r²SCAN", "starting_structure": "a calculated one from the Materials Project"}, "ground_state": {"method": "r²SCAN", "program": "dft", "energy_above_hull_meV_per_atom": 6, "magnetic_order": "none"}, "notes_on_the_results": {"notes": ["The structure's stability wasn't tested in HSE06. In r²SCAN a vibration at Γ is imaginary, at 744i cm⁻¹.", "The remaining notes are on the crystal's structure and ground state.", "The crystal lies 6 meV per atom above another structure of this formula, one from the Materials Project in space group Fdd2, made of separate H₂PO₄ and NH₄ groups."]}, "run_times": {"this_property": ["HSE06 single point (24 atoms, 16 k-points): 12 s on 16 vCPUs (Intel Xeon).", "HSE06 DFPT permittivity and Born charges with their ground state (24 atoms, 16 k-points, further k-points of its own for the field's response): 35 s on 16 vCPUs (Intel Xeon).", "Together these used 13 vCPU-minutes."]}}